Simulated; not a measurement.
{"material": "amorphous SiO₂/largely crystalline HfO₂ with an oxide layer of 50% Na and 50% Ti", "family": "dipole layers between amorphous silica and largely crystalline hafnia", "design": {"dopant": "Ti", "codopant": "Na", "share": 50}, "added_cations_1e14_per_cm2": {"Na": 3.63, "Ti": 3.63}, "method": "Learned potentials made this structure. NEP89 quenched the two films, and PET-MAD relaxed them, and then, with every mass set to 25 u, melted the middle of the stack at 5000 K, held it at 3200 K for 4.5 ps, cooled it to 1400 K in 9 ps and then to 100 K, and relaxed it. r²SCAN at 500 eV (PAW, Γ point, dipole correction) then relaxed it for up to 12 steps, towards 0.12 eV/Å. Atoms tagged 0 stayed where the potentials put them, and those tagged 2 moved as one body. The undoped stacks' and crystalline oxides' values were calculated beforehand in the DFT code, with the same PAW files. A threshold shift is the vacuum step of a blank, which is the same stack with a layer of HfO₂, less this stack's.", "check_against_measurements": "This method missed its check: for six elements, differences between mean shifts were 0.32 V off, where 0.25 was allowed and predicting no change gives 0.44. That supports a large change's direction, and not its size. The other quantities are unchecked. No measured shift was compared for Na. Measured with Ti alone, in other stacks: about +0.25 V for 1 nm of its oxide (Maeng et al., Applied Physics Letters 96, 082905, 2010).", "limits": "There is no silicon channel, gate metal or fixed charge, and the layer was put at the interface by hand. The potentials have no explicit long-range electrostatics. PET-MAD's energies favour large dipoles more than r²SCAN's do, so it probably exaggerates differences between layers. The slab's free faces can set its gap. The melt's height is fixed by an assumed volume for each oxide, which the added thickness mostly repeats.", "note": "This is one small glass. Its step scatters from glass to glass by 0.6 to 1.2 V, depending on the layer, so only the mean of many is a prediction. A state's shares are as the DFT code divides it among the atoms, and another division would give other shares.", "zero_of_the_shifts": "The blank only adds HfO₂ to HfO₂, which should shift nothing, yet its vacuum step lies 0.26 ± 0.05 V from that of the stack with no layer, for an unknown cause. So the zero of these shifts is unsure by about that much, and those from the blank were mostly more negative than the measured ones.", "threshold_shift_of_all_cells_V": {"mean": -0.97, "standard_error": 0.075, "cells": 127, "mean_from_the_stack_with_no_layer": -0.704}, "r2SCAN": {"vacuum_step_hafnia_less_silica_eV": -0.873, "slab_gap_eV": 3.638, "highest_filled_state_shares": {"O": 0.94, "Si": 0.0, "Hf": 0.05, "Na": 0.0, "Ti": 0.01}, "lowest_empty_state_shares": {"O": 0.21, "Si": 0.02, "Hf": 0.0, "Na": 0.0, "Ti": 0.77}, "threshold_shift_V": 0.106, "largest_force_left_eV_per_angstrom": 0.094, "dopants": {"Na": {"effective_coordination_number": 4.37, "oxygen_bond_angstrom": 2.41, "share_of_its_oxygens_on_Si": 0.57, "share_of_its_oxygens_on_Hf": 0.43}, "Ti": {"effective_coordination_number": 4.09, "oxygen_bond_angstrom": 1.861, "share_of_its_oxygens_on_Si": 0.33, "share_of_its_oxygens_on_Hf": 0.5}}, "Si_O_Si_bridges": 44, "oxygens_on_one_Si": 8, "O_O_bonds": 0}, "structure_from_the_learned_potentials": {"cell_angstrom": [10.5, 10.5, 29.0], "elements": "O Si Si O O Si Si O O Si O O O O O O Si Si O O O O O Si O O O O O Si O O Si Si Si O O O O O Si O Si O O Si O Si O O O O O O Si Si Si O Si O Si O O O O O Si Si Si O O O O O Hf O O O O O Hf O Hf O Hf O O O O Hf O O O O O Hf O Hf Hf O Hf O O Hf Hf O O O O Hf O O Hf O O Hf Hf O Hf Hf O Hf Hf O O O Hf O O O O Hf O Hf O O Hf Hf O O O O O O O Na O Ti Na O O Ti O O Na O O O O Ti Na Ti", "tags": "100010010110110111110011000011111010011100101100100110011100101100100111222212212121221211222221122221211212112212211212111111212112211222111111111111111111111111", "positions_angstrom": [[1.698, 2.939, 11.029], [0.858, 0.258, 6.799], [0.683, 7.931, 6.452], [0.767, 7.976, 8.082], [10.131, 1.605, 13.121], [5.648, 7.048, 6.706], [1.409, 3.101, 6.865], [5.279, 5.741, 12.591], [6.904, 7.275, 5.654], [1.525, 8.68, 14.611], [2.262, 8.47, 13.134], [8.52, 2.298, 8.327], [5.426, 2.926, 12.065], [7.842, 9.664, 11.701], [2.857, 6.079, 8.171], [5.332, 0.326, 11.807], [1.407, 4.329, 11.835], [5.221, 1.746, 10.968], [9.0, 7.337, 11.416], [1.881, 8.93, 10.446], [10.346, 3.455, 6.606], [1.143, 9.414, 5.918], [2.027, 2.094, 14.271], [9.232, 8.929, 11.246], [4.306, 6.373, 6.05], [8.108, 4.556, 7.106], [7.948, 8.412, 7.738], [8.141, 2.042, 5.854], [0.577, 6.959, 17.784], [7.715, 2.621, 9.7], [7.49, 6.444, 14.942], [1.622, 5.53, 10.699], [5.259, 6.822, 11.405], [8.178, 8.204, 6.118], [6.238, 9.564, 11.318], [1.36, 10.481, 8.322], [1.685, 6.778, 5.924], [3.831, 1.741, 10.076], [6.244, 9.395, 9.714], [10.368, 4.163, 12.403], [8.206, 0.493, 6.408], [6.148, 6.028, 7.854], [9.285, 2.901, 12.515], [6.993, 0.261, 7.502], [0.974, 2.854, 17.758], [1.545, 9.35, 11.972], [1.627, 2.932, 8.452], [8.802, 3.104, 6.931], [9.88, 9.37, 9.818], [5.395, 8.51, 7.436], [6.852, 3.969, 9.357], [8.714, 2.614, 10.995], [3.94, 6.748, 10.486], [9.749, 0.4, 6.922], [2.838, 5.842, 6.577], [2.684, 2.869, 9.743], [8.034, 6.167, 10.851], [6.556, 6.712, 10.458], [6.639, 9.308, 8.171], [1.596, 1.596, 6.232], [1.076, 1.014, 13.602], [2.412, 4.269, 6.292], [5.454, 8.326, 12.049], [6.513, 1.591, 9.999], [9.667, 7.594, 5.928], [8.064, 9.692, 5.413], [2.97, 5.693, 9.744], [0.899, 9.18, 9.173], [7.376, 5.182, 8.423], [8.572, 5.808, 9.355], [1.886, 0.394, 12.305], [3.61, 4.204, 9.699], [4.559, 6.628, 21.776], [4.229, 8.377, 23.587], [3.08, 10.128, 23.161], [7.038, 4.878, 23.541], [8.202, 8.628, 19.497], [9.482, 8.38, 23.584], [7.08, 10.131, 21.581], [8.299, 6.647, 17.947], [0.417, 1.378, 22.054], [1.059, 4.603, 15.528], [5.673, 4.877, 22.062], [8.12, 1.02, 18.977], [3.083, 3.127, 23.158], [1.786, 4.883, 23.537], [2.878, 8.664, 18.702], [7.086, 6.622, 21.579], [5.843, 6.228, 17.619], [6.798, 10.145, 19.49], [4.556, 3.128, 21.768], [4.555, 10.13, 21.776], [9.808, 6.631, 21.771], [1.784, 1.378, 23.527], [9.481, 4.883, 23.587], [1.598, 10.174, 19.387], [2.67, 8.271, 15.72], [8.336, 6.628, 23.164], [5.671, 1.38, 22.066], [9.479, 1.374, 23.582], [8.335, 3.129, 23.169], [0.514, 7.453, 14.898], [1.831, 3.132, 21.575], [1.96, 3.062, 19.389], [4.514, 4.763, 17.155], [7.087, 3.128, 21.583], [0.109, 10.218, 18.007], [9.807, 3.132, 21.779], [0.586, 1.463, 19.959], [9.766, 1.869, 18.031], [9.801, 10.128, 21.766], [7.04, 8.377, 23.533], [6.9, 6.71, 19.381], [1.831, 10.125, 21.574], [1.835, 6.627, 21.574], [7.073, 3.02, 19.394], [4.153, 9.094, 17.08], [4.226, 1.382, 23.587], [1.711, 6.347, 16.217], [3.083, 6.627, 23.162], [6.219, 4.846, 19.915], [4.398, 1.657, 17.622], [1.828, 6.767, 19.393], [5.788, 1.46, 19.973], [1.141, 4.922, 19.881], [3.805, 3.528, 18.63], [0.422, 4.882, 22.06], [2.984, 5.993, 17.904], [1.788, 8.38, 23.531], [8.873, 3.452, 18.879], [0.577, 8.357, 19.942], [8.334, 10.127, 23.163], [7.037, 1.382, 23.542], [9.545, 8.362, 18.076], [5.732, 8.289, 19.911], [4.228, 4.874, 23.582], [0.421, 8.381, 22.056], [5.669, 8.379, 22.062], [10.438, 9.216, 12.286], [2.984, 1.112, 18.981], [5.579, 8.273, 16.005], [6.025, 4.039, 14.76], [3.792, 3.032, 16.09], [5.486, 10.362, 17.97], [0.889, 10.2, 14.626], [9.415, 6.063, 13.827], [2.407, 4.528, 13.078], [2.512, 3.83, 14.838], [4.365, 1.114, 14.26], [8.82, 2.049, 16.273], [8.061, 3.11, 13.579], [7.189, 2.647, 15.6], [3.616, 0.307, 16.332], [6.162, 3.023, 17.448], [4.674, 7.117, 14.304], [6.433, 1.21, 15.198], [7.843, 5.096, 12.021], [3.49, 5.482, 15.484], [8.441, 8.758, 16.498], [7.173, 7.301, 16.358], [8.601, 10.482, 15.094], [6.386, 4.24, 13.033]]}, "structure_after_r2SCAN": {"cell_angstrom": [10.5, 10.5, 29.0], "elements": "O Si Si O O Si Si O O Si O O O O O O Si Si O O O O O Si O O O O O Si O O Si Si Si O O O O O Si O Si O O Si O Si O O O O O O Si Si Si O Si O Si O O O O O Si Si Si O O O O O Hf O O O O O Hf O Hf O Hf O O O O Hf O O O O O Hf O Hf Hf O Hf O O Hf Hf O O O O Hf O O Hf O O Hf Hf O Hf Hf O Hf Hf O O O Hf O O O O Hf O Hf O O Hf Hf O O O O O O O Na O Ti Na O O Ti O O Na O O O O Ti Na Ti", "tags": "100010010110110111110011000011111010011100101100100110011100101100100111222212212121221211222221122221211212112212211212111111212112211222111111111111111111111111", "positions_angstrom": [[1.656, 3.021, 11.006], [0.858, 0.258, 6.799], [0.683, 7.931, 6.452], [0.767, 7.976, 8.082], [10.085, 1.733, 13.074], [5.648, 7.048, 6.706], [1.409, 3.101, 6.865], [5.252, 5.829, 12.487], [6.904, 7.275, 5.654], [1.524, 8.896, 14.528], [2.319, 8.678, 13.084], [8.52, 2.298, 8.327], [5.384, 2.983, 12.038], [7.839, 9.727, 11.68], [2.857, 6.079, 8.171], [5.322, 0.386, 11.8], [1.372, 4.437, 11.761], [5.206, 1.797, 10.954], [9.014, 7.408, 11.374], [1.888, 8.955, 10.429], [10.346, 3.455, 6.606], [1.143, 9.414, 5.918], [2.019, 2.306, 14.096], [9.239, 9.0, 11.233], [4.306, 6.373, 6.05], [8.108, 4.556, 7.106], [7.948, 8.412, 7.738], [8.141, 2.042, 5.854], [0.511, 7.261, 17.569], [7.714, 2.631, 9.692], [7.465, 6.8, 14.669], [1.564, 5.614, 10.604], [5.255, 6.915, 11.315], [8.178, 8.204, 6.118], [6.234, 9.635, 11.303], [1.36, 10.481, 8.322], [1.685, 6.778, 5.924], [3.816, 1.781, 10.066], [6.231, 9.448, 9.701], [10.342, 4.283, 12.348], [8.206, 0.493, 6.408], [6.148, 6.028, 7.854], [9.258, 3.028, 12.464], [6.993, 0.261, 7.502], [0.95, 3.207, 17.503], [1.542, 9.483, 11.916], [1.627, 2.932, 8.452], [8.802, 3.104, 6.931], [9.879, 9.413, 9.795], [5.395, 8.51, 7.436], [6.852, 3.969, 9.357], [8.728, 2.666, 10.956], [3.928, 6.831, 10.415], [9.749, 0.4, 6.922], [2.838, 5.842, 6.577], [2.67, 2.909, 9.748], [8.036, 6.263, 10.799], [6.568, 6.824, 10.389], [6.639, 9.308, 8.171], [1.596, 1.596, 6.232], [1.072, 1.196, 13.484], [2.412, 4.269, 6.292], [5.435, 8.394, 12.001], [6.508, 1.614, 9.998], [9.667, 7.594, 5.928], [8.064, 9.692, 5.413], [2.958, 5.738, 9.737], [0.899, 9.18, 9.173], [7.376, 5.182, 8.423], [8.569, 5.84, 9.322], [1.824, 0.554, 12.161], [3.595, 4.248, 9.732], [4.474, 7.004, 21.511], [4.144, 8.753, 23.322], [2.995, 10.504, 22.896], [6.952, 5.254, 23.276], [8.146, 8.989, 19.212], [9.397, 8.756, 23.319], [6.995, 10.507, 21.316], [8.23, 7.006, 17.671], [0.331, 1.754, 21.789], [0.993, 4.851, 15.307], [5.588, 5.253, 21.797], [8.086, 1.415, 18.791], [2.998, 3.503, 22.893], [1.7, 5.259, 23.272], [2.817, 9.002, 18.523], [7.001, 6.998, 21.314], [5.769, 6.609, 17.356], [6.776, 10.514, 19.243], [4.471, 3.504, 21.503], [4.47, 10.506, 21.511], [9.722, 7.007, 21.506], [1.699, 1.754, 23.262], [9.396, 5.259, 23.322], [1.523, 10.524, 19.134], [2.636, 8.492, 15.65], [8.251, 7.004, 22.899], [5.586, 1.756, 21.801], [9.394, 1.75, 23.317], [8.249, 3.505, 22.904], [0.495, 7.678, 14.744], [1.746, 3.508, 21.31], [1.903, 3.432, 19.15], [4.501, 5.062, 16.965], [7.001, 3.504, 21.318], [0.048, 10.562, 17.751], [9.722, 3.508, 21.514], [0.5, 1.831, 19.69], [9.737, 2.226, 17.814], [9.715, 10.504, 21.501], [6.955, 8.753, 23.268], [6.826, 7.084, 19.106], [1.746, 10.501, 21.309], [1.75, 7.003, 21.309], [7.044, 3.386, 19.164], [4.141, 9.368, 16.922], [4.14, 1.758, 23.322], [1.662, 6.563, 16.057], [2.998, 7.003, 22.897], [6.147, 5.218, 19.639], [4.358, 1.944, 17.48], [1.764, 7.13, 19.162], [5.7, 1.828, 19.687], [1.052, 5.278, 19.636], [3.758, 3.858, 18.424], [0.336, 5.258, 21.795], [2.955, 6.306, 17.725], [1.702, 8.756, 23.266], [8.823, 3.84, 18.59], [0.487, 8.721, 19.684], [8.249, 10.503, 22.898], [6.952, 1.758, 23.277], [9.5, 8.692, 17.802], [5.663, 8.66, 19.635], [4.142, 5.25, 23.316], [0.335, 8.757, 21.791], [5.584, 8.755, 21.797], [10.443, 9.305, 12.259], [2.917, 1.466, 18.808], [5.529, 8.626, 15.726], [6.032, 4.322, 14.659], [3.769, 3.292, 15.919], [5.485, 10.677, 17.726], [0.915, 10.414, 14.529], [9.433, 6.184, 13.766], [2.423, 4.715, 12.936], [2.472, 4.049, 14.702], [4.31, 1.351, 14.152], [8.798, 2.31, 16.056], [8.015, 3.242, 13.492], [7.142, 2.894, 15.488], [3.534, 0.567, 16.221], [6.112, 3.358, 17.252], [4.615, 7.356, 14.117], [6.364, 1.469, 15.083], [7.832, 5.177, 11.943], [3.434, 5.723, 15.305], [8.416, 9.106, 16.212], [7.132, 7.674, 16.072], [8.549, 10.812, 14.796], [6.357, 4.36, 12.928]]}, "run_times": ["melt and quench of 2 cells with the learned potential PET-MAD, 64 runs (162 atoms): 1,758 to 5,861 s each on 4 vCPUs (AMD EPYC, Intel Xeon).", "r²SCAN relaxation, 127 runs (162 atoms): 90 to 885 s each on 16 vCPUs (AMD EPYC, Intel Xeon).", "HSE06 single point, 4 runs (162 atoms): 445 to 780 s each on 16 vCPUs (AMD EPYC, Intel Xeon)."]}